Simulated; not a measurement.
{"formula": "Cs2MnPo2", "space_group": "Ibam", "property": "effective masses", "method": {"name": "r²SCAN+rVV10 without spin–orbit coupling or phonons, as the bare bands' conductivity masses, averaged over each edge's carriers at 300 K", "program": "The DFT code and BoltzTraP2 26.3.1"}, "notes": ["A carrier's mass is the harmonic mean over directions.", "The distance to the next band is the least at one k-point, among the states within 0.1 eV of the edge.", "Spin–orbit coupling on its heavy atoms can change the masses markedly.", "The moments are held in their order, which a real crystal may have lost at 300 K. Another order, even of nearly the same energy, can halve or double a heavy mass.", "Values are capped at 50 mₑ. A heavier mass is only rough, and the interpolation's noise can make it far too light.", "Coordinates of k are in the reciprocal axes of the conventional cell.", "The remaining notes are on the crystal's structure and ground state.", "Nearly all the compounds of Po from which the hull is built are copies of like elements' compounds, so a missing competing phase is likelier than usual.", "Without spin–orbit coupling, the gap in r²SCAN+rVV10 of a compound of Pb, Bi or Po can be far wider than the real one, as it is in PbTe and Bi₂Te₃.", "With spin–orbit coupling a gap in r²SCAN+rVV10 is usually too narrow, so it needn't be nearer the real one than the gap without.", "r²SCAN+rVV10 can choose the wrong magnetic order, or give one to a crystal that really has none."], "caution": "Some of these results are doubtful; see the notes after them.", "structure": {"cell": {"a": 8.06, "b": 15.543, "c": 7.279}, "sites": [["Cs", "8j", 0.1717, 0.3557, 0], ["Mn", "4a", 0, 0, 0.25], ["Po", "8j", 0.1848, 0.1025, 0]], "relaxed_in": "r²SCAN+rVV10", "starting_structure": "a guess, made by putting other elements into another crystal's structure, with its cell estimated from like compounds, by learned potentials and a fit to DFT's volumes"}, "values": {"electron_mass_mₑ": 0.29, "electron_masses_by_direction_mₑ": {"along c": 0.27, "along a": 0.29, "along b": 0.3}, "electron_density_of_states_mass_mₑ": 0.27, "effective_density_of_conduction_states_at_300_K_per_cm3": 3.6e+18, "conduction_bottom_at": "Γ", "distance_to_the_next_conduction_band_of_its_spin_eV": 0.52, "hole_mass_mₑ": 3.8, "hole_masses_by_direction_mₑ": {"along a": 2.3, "along c": 2.9, "along b": "over 50"}, "hole_density_of_states_mass_mₑ": 6.3, "effective_density_of_valence_states_at_300_K_per_cm3": 4e+20, "valence_top_at": "zone-boundary point k = (0, 0.5, 0.5)", "distance_to_the_next_valence_band_of_its_spin_eV": 0.04}, "ground_state": {"method": "r²SCAN+rVV10", "program": "dft", "energy_above_hull_meV_per_atom": 0, "magnetic_order": "antiferromagnetic"}, "notes_on_the_results": {"notes": ["Holes, whose edge lies at the zone-boundary point k = (0, 0.5, 0.5): 2.32 mₑ along a, 2.92 along c and over 150 along b, with a harmonic mean of 3.85. Their density-of-states mass, with all bands and valleys, is 6.32 mₑ. At the edge's own wavevector, the next band of its spin lies 0.14 eV lower. Among the states within 0.1 eV of the edge, that vertical distance falls to about 0.04 eV."], "on_the_method": {"known_error": "We have no test on magnets or on bands as narrow as its holes', whose masses depend strongly on the functional, and whose real carriers often hop as small polarons."}}, "run_times": {"this_property": ["r²SCAN+rVV10 single point with band energies, 6 runs (10 atoms, 96 k-points, spin-polarised): from 93 s (bands at 30 k-points) to 5.8 min (bands at 320 k-points) on 16 vCPUs (Intel Xeon), summing to 18 min.", "BoltzTraP2, band interpolation and Boltzmann transport (10 atoms, 10 bands, 381 irreducible k-points): 11 s on 4 vCPUs (AMD EPYC).", "Together these used 4.9 vCPU-hours."]}}